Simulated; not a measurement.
{"formula": "Ag3(AsF6)F6", "space_group": "P-1", "property": "a calculation that gave no result", "of": {"calculation": "magnetocrystalline anisotropy", "settings": {"functional": "r2SCAN", "self-consistent": false}}, "method": {"name": "magnetocrystalline anisotropy, for the crystal as relaxed in r²SCAN", "program": "dft"}, "notes": ["The remaining notes are on the crystal's structure and ground state.", "r²SCAN can choose the wrong magnetic order, or give one to a crystal that really has none."], "caution": "The crystal's structure or ground state is in some doubt; see the notes after the results.", "structure": {"cell": {"a": 5.146, "b": 5.739, "c": 7.791, "alpha": 80.22, "beta": 84.95, "gamma": 86.46}, "sites": [["Ag", "1a", 0, 0, 0], ["Ag", "1b", 0, 0, 0.5], ["Ag", "1e", 0.5, 0.5, 0], ["As", "1h", 0.5, 0.5, 0.5], ["F", "2i", 0.1131, 0.9951, 0.7447], ["F", "2i", 0.169, 0.6541, 0.0746], ["F", "2i", 0.2568, 0.3619, 0.4177], ["F", "2i", 0.3044, 0.5094, 0.6903], ["F", "2i", 0.3517, 0.1951, 0.0625], ["F", "2i", 0.3663, 0.7788, 0.4095]], "relaxed_in": "r²SCAN", "starting_structure": "a calculated one from the Alexandria database"}, "ground_state": {"method": "r²SCAN", "program": "dft", "energy_above_hull_meV_per_atom": 0, "magnetic_order": "ferrimagnetic"}, "notes_on_the_results": {"notes": ["The anisotropy is not settled, since second variation couldn't be solved, and self-consistent runs alone aren't made for an order of so low a symmetry. The finest k-mesh has 72 points, with a smearing of 0.05 eV.", "The remaining notes are on the crystal's structure and ground state.", "Its opposed Ag moments are equal, as in an antiferromagnet, and it counts as ferrimagnetic only because no symmetry relates their sites.", "Without a U, the gap in r²SCAN of a compound with moments on an open d shell can be several times too narrow."]}, "run_times": {"this_calculation": ["r²SCAN single point with force-theorem magnetic anisotropy, stopped by an error (16 atoms, 72 k-points, spin-polarised): 44 s on 16 vCPUs (AMD EPYC).", "r²SCAN single point (16 atoms, 72 k-points, spin-polarised): 25 s on 16 vCPUs (AMD EPYC).", "pymatgen, Ewald sums of magnetic dipoles: 1 s on 4 vCPUs (AMD EPYC).", "Together these used 18 vCPU-minutes."]}}